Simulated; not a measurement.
{"formula": "Ca2Cu3ZnSn4", "space_group": "P-4m2", "property": "Bader charges", "method": {"name": "r²SCAN, with Bader's analysis of the density", "program": "our DFT code", "known_error": "In our tests on over 100 crystals, our DFT code's and VASP's mean charges of an element differed by 0.01 e in the median, and by about 0.3 e at most, in perchlorates, where our DFT code's match a calculation with all the electrons."}, "notes": ["Sites are numbered by element in the order of the structure's list, and are given only where an element's atoms differ by 0.05 e or more.", "A Bader charge is not an oxidation state: in a salt it's usually smaller, and in an alloy it also counts how the atoms share the space.", "Our own script averages the atoms' charges, and gives any maximum of the density on a bond between two like atoms of a non-metal or metalloid to those atoms.", "Electrons between the atoms, as in an electride, count as an atom's unless the density has a maximum there.", "The values leave out spin–orbit coupling."], "values": {"mean_charges_e": {"Ca": 1.42, "Cu": -0.43, "Zn": -0.05, "Sn": -0.37}, "charges_of_unlike_sites_e": {"Cu1": -0.28, "Cu2": -0.51, "Sn1": -0.16, "Sn2": -0.16, "Sn3": -0.59}, "mean_basin_volumes_Å3": {"Ca": 15.1, "Cu": 18.6, "Zn": 17.9, "Sn": 27.5}}, "structure": {"cell": {"a": 4.375, "c": 11.171}, "sites": [["Ca", "2g", 0, 0.5, 0.2448], ["Cu", "1a", 0, 0, 0], ["Cu", "2g", 0, 0.5, 0.637], ["Zn", "1b", 0.5, 0.5, 0], ["Sn", "1c", 0.5, 0.5, 0.5], ["Sn", "1d", 0, 0, 0.5], ["Sn", "2g", 0, 0.5, 0.8633]], "relaxed_in": "r²SCAN", "starting_structure": "a calculated one from the Alexandria database"}, "ground_state": {"method": "r²SCAN", "program": "our DFT code", "energy_above_hull_meV_per_atom": 36, "magnetic_order": "none"}, "run_times": {"this_property": ["Our DFT code, r²SCAN single point with Bader charges (10 atoms, 384 k-points): 33 s on 4 vCPUs (AMD EPYC)."]}}